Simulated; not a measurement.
{"formula": "Na3V(CO3)(PO4)", "space_group": "P2_1/m", "property": "effective masses", "method": {"name": "r²SCAN+U without spin–orbit coupling or phonons, as the bare bands' conductivity masses, averaged over each edge's carriers at 300 K", "program": "The DFT code and BoltzTraP2 26.3.1"}, "notes": ["A carrier's mass is the harmonic mean over directions.", "The distance to the next band is the least at one k-point, among the states within 0.1 eV of the edge.", "The masses are averaged over magnetic domains.", "The moments are held in their order, which a real crystal may have lost at 300 K. Another order, even of nearly the same energy, can halve or double a heavy mass.", "Values are capped at 50 mₑ. A heavier mass is only rough, and the interpolation's noise can make it far too light.", "These masses can depend strongly on the U, and with the same U two codes differed by a quarter in one of our tests. Real carriers in such a crystal may hop as small polarons, which are left out.", "The remaining notes are on the crystal's structure and ground state.", "In our tests on oxides, the gap in r²SCAN with a U missed measured ones by 0.5 eV on average, and was about as often too wide as too narrow.", "r²SCAN+U can choose the wrong magnetic order, or give one to a crystal that really has none."], "caution": "Some of these results are doubtful; see the notes after them.", "structure": {"cell": {"a": 5.146, "b": 6.713, "c": 8.885, "beta": 91.04}, "sites": [["Na", "2e", 0.2288, 0.25, 0.0827], ["Na", "4f", 0.2529, 0.5069, 0.7297], ["V", "2e", 0.7778, 0.25, 0.655], ["C", "2e", 0.7187, 0.25, 0.9415], ["P", "2e", 0.2896, 0.25, 0.4116], ["O", "2e", 0.1548, 0.25, 0.5642], ["O", "2e", 0.5158, 0.25, 0.853], ["O", "2e", 0.5872, 0.25, 0.4393], ["O", "2e", 0.6976, 0.25, 0.0844], ["O", "2e", 0.9442, 0.25, 0.8795], ["O", "4f", 0.2126, 0.0666, 0.3154]], "relaxed_in": "r²SCAN+U (U = 1 eV on V)", "starting_structure": "a calculated one from the Materials Project"}, "values": {"electron_mass_mₑ": 0.63, "electron_masses_by_direction_mₑ": {"along a": 0.58, "along b": 0.64, "along c": 0.69}, "electron_density_of_states_mass_mₑ": 0.62, "effective_density_of_conduction_states_at_300_K_per_cm3": 1.2e+19, "distance_to_the_next_conduction_band_of_its_spin_eV": 0.93, "hole_mass_mₑ": "over 50", "hole_masses_by_direction_mₑ": {"along b": "over 50", "normal to the bc plane": "over 50", "along c": "over 50"}, "hole_density_of_states_mass_mₑ": 27, "effective_density_of_valence_states_at_300_K_per_cm3": 3.4e+21, "distance_to_the_next_valence_band_of_its_spin_eV": 0.02}, "ground_state": {"method": "r²SCAN+U", "program": "dft", "energy_above_hull_meV_per_atom": 32, "magnetic_order": "antiferromagnetic"}, "notes_on_the_results": {"notes": ["Holes: 190 mₑ along b, 330 normal to the bc plane and 740 along c, with a harmonic mean of 310. Their density-of-states mass, with all bands and valleys, is 26.6 mₑ. At the edge's own wavevector, the next band of its spin lies 0.03 eV lower. Among the states within 0.1 eV of the edge, that vertical distance falls to about 0.02 eV.", "The magnetic cell is twice as large as the crystal's primitive cell. That folds the bands, so the next band can be the same one, brought from another wavevector.", "The remaining notes are on the crystal's structure and ground state.", "Learned potentials relaxed some other structures of this formula and put them higher, and DFT didn't calculate them, so one may still be lower."], "on_the_method": {"known_error": "We have no test on magnets or on bands as narrow as its holes', whose masses depend strongly on the functional and the U, and whose real carriers often hop as small polarons."}}, "run_times": {"this_property": ["r²SCAN+U single point with band energies, 5 runs (52 atoms, 72 k-points, spin-polarised): from 2.1 min (bands at 43 k-points) to 8.6 min (bands at 253 k-points) on 16 vCPUs, summing to 28 min.", "BoltzTraP2, band interpolation and Boltzmann transport (52 atoms, 14 bands, 440 irreducible k-points): 7 s on 4 vCPUs (AMD EPYC).", "Together these used 7.4 vCPU-hours."]}}